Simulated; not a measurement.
{"formula": "Ti2Fe2Rh2InGa", "space_group": "P-4m2", "property": "Bader charges", "method": {"name": "r²SCAN, with Bader's analysis of the density", "program": "our DFT code", "known_error": "In our tests on over 100 crystals, our DFT code's and VASP's mean charges of an element differed by 0.01 e in the median, and by about 0.3 e at most, in perchlorates, where our DFT code's match a calculation with all the electrons."}, "notes": ["A Bader charge is not an oxidation state: in a salt it's usually smaller, and in an alloy it also counts how the atoms share the space.", "Our own script averages the atoms' charges, and gives any maximum of the density on a bond between two like atoms of a non-metal or metalloid to those atoms.", "Electrons between the atoms, as in an electride, count as an atom's unless the density has a maximum there.", "The remaining notes are on the crystal's structure and ground state.", "r²SCAN puts the magnetic metals Cr, Fe and Co too low in energy beside many of their compounds, so one that has been made can seem unstable, most of all where that element is among its competing phases.", "r²SCAN can give a metal moments that are too large, or that the real one lacks, and can choose the wrong order."], "structure": {"cell": {"a": 4.361, "c": 6.084}, "sites": [["Ti", "1a", 0, 0, 0], ["Ti", "1c", 0.5, 0.5, 0.5], ["Fe", "2g", 0, 0.5, 0.2613], ["Rh", "2g", 0, 0.5, 0.7321], ["In", "1b", 0.5, 0.5, 0], ["Ga", "1d", 0, 0, 0.5]], "relaxed_in": "r²SCAN", "starting_structure": "a calculated one from the Open Quantum Materials Database"}, "values": {"mean_charges_e": {"Ti": 1.37, "Fe": -0.17, "Rh": -1.29, "In": 0.06, "Ga": 0.11}, "mean_basin_volumes_Å3": {"Ti": 9.9, "Fe": 13.7, "Rh": 19.3, "In": 16.6, "Ga": 13.2}}, "ground_state": {"method": "r²SCAN", "program": "our DFT code", "energy_above_hull_meV_per_atom": 97, "magnetic_order": "antiferromagnetic"}, "run_times": {"this_property": ["Our DFT code, r²SCAN single point with Bader charges (8 atoms, 768 k-points, spin-polarised): 76 s on 16 vCPUs (Intel Xeon)."]}}